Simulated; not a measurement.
{"title": "On SnF₄(001), one Sn atom takes 2 THF", "sort": "ligand addition", "process": "A model of a step in thermal atomic layer etching. Materials and reagents are varied systematically, so this pair needn't be a known or workable etch.", "surface": "SnF₄(001). The reacting atom is one of the top Sn atoms, chosen for its low coordination. It starts with 6 F as neighbours, of which 2 F are terminal.", "notation": "Each energy is that of its equation's right side less the left, so it's negative where energy is released. What isn't in square brackets is a gas. THF is tetrahydrofuran.", "series": [{"series": "On fluorides and fluorinated surfaces, a metal atom takes 2 THF", "what_changes": "the surface", "here": "SnF₄(001)"}, {"series": "On SnF₄(001), one Sn atom takes 2 of a neutral base", "what_changes": "the ligand", "here": "THF"}, {"series": "On SnF₄(001), one Sn atom takes one THF after another", "what_changes": "their number", "here": 2}], "method": {"slab": "The slab was cut from the crystal, at r²SCAN+rVV10's lattice, as a stoichiometric and nonpolar one whose ending the learned potential PET-MAD chose. Both its sides were relaxed in r²SCAN+rVV10 before its lowest atoms were held. For this record DFT relaxed all but the 40 held atoms of the slab's 150 (Sn₃₀F₁₂₀), in a periodic cell of 12.84 by 12.84 Å at 90° (1.65 nm²) that is 30 Å high.", "dft": "Plane-wave PAW DFT in our DFT code, with a cutoff of 570 eV (around which the plane waves fade out), the Γ point alone, Gaussian smearing of 0.02 eV and a dipole correction. Each gas is one molecule in a box, at the same cutoff. Structures were converged on r²SCAN+rVV10's own forces, to 0.03 eV/Å unless a doubt says otherwise, by our optimiser, in which a learned potential only chooses the next point. Each energy is then a single point with a search for lower electronic states, magnetic ones included. The values in HSE06-D3(BJ), rev-vdW-DF2, RPBE and ωB97M-V are such single points on r²SCAN+rVV10's structures, and not those methods' own minima or saddles. RPBE has no dispersion term, so can put a state that dispersion binds, as it does a large adsorbed molecule, far too high.", "search": "Each changed surface was searched with the potential PET-MAD-S 1.6, learned from r²SCAN without spin, with D3(BJ) added, in 144 to 720 relaxations from random starts, short hot dynamics, ligands placed anew and hops of anions. Only forms in which every ligand is whole and bonded to the reacting atom, and no other metal atom has moved by over 1.6 Å, were counted. Those counts include a deeper search, from new starts and with more moves of anions, for the surface with 2 THF on its Sn atom and the surface without its Sn atom and 4 F. The vacancy was also searched without the limit on moves, which gained 0.1 eV at most. Molecules' shapes and spins were searched with the learned potential OrbMol-v2. DFT relaxed the lowest one or few of each, and its own lowest is given. A lower form may exist.", "crystal": "The bulk crystal is SnF₄ in the space group I4/mmm, relaxed in r²SCAN+rVV10, with a 6×6×7 mesh of k-points."}, "known_errors": ["This sort of step hasn't been checked against measurements on surfaces.", "A search with twice the effort and another seed led DFT to a form of one of the changed surfaces over 0.1 eV lower in 11 of 46 repeated cases (by up to 1.33 eV). Those repeats were made without any deeper search. On halides, slabs with 1.5 to 2.1 times the atoms changed 12 cases' energies by 0.076 eV on average (2.1% of their mean size), and by at most 0.22. VASP, on the same structures and where it found the same total moments, changed 26 cases' energies by 0.035 eV on average (1.3% of their mean size), and by at most 0.18. A finer k-mesh changed 24 cases' energies by 0.007 eV on average (0.2% of their mean size), and by at most 0.08.", "With two or more ligands on the atom, one search alone can miss a far lower form. ", "Molecules and crystals passed our check of the changes between like cases, against measured or tabulated enthalpies, which include the vibrations that these energies lack. r²SCAN+rVV10's mean errors, with their shares of the enthalpies' mean size, were 0.17 eV (5%) for 19 sublimations of halides, 0.10 eV (9%) for 13 gaseous dimers and adducts, 0.31 eV (33%) for 9 gas reactions that each exchange two to four F for Cl (half of it from InF₃ alone) and 0.33 eV (35%) for 4 reactions that form gaseous acetylacetonates. In the first two groups its values mostly lie above the enthalpies. On r²SCAN+rVV10's structures the four shares were 4, 8, 50 and 52% in HSE06-D3(BJ); 11, 10, 39 and 46% in rev-vdW-DF2; 43, 42, 41 and 53% in RPBE; 4, 5, 35 and 24% in ωB97M-V.", "Energies are electronic ones, extrapolated to no smearing, with no zero-point, thermal or entropy terms and no spin–orbit coupling. They hold for this slab and coverage, and the slab's size wasn't varied for this case.", "These are differences between minima. No barrier was calculated, nor any decomposition of the ligands, and each gas is the one written molecule, though some would condense or form larger ones."], "values": [{"quantity": "energy to take up the last ligand", "definition": "[the surface with 1 THF on its Sn atom] + THF → [the surface with 2 THF on its Sn atom]", "eV": {"r²SCAN+rVV10": -0.45, "HSE06-D3(BJ)": -0.17, "rev-vdW-DF2": -0.22, "RPBE": 1.1, "ωB97M-V": -0.48}, "agreement": "The 4 methods with dispersion agree on the sign, and span 0.31 eV, or 69% of r²SCAN+rVV10's value. RPBE, without dispersion, has the opposite sign to r²SCAN+rVV10."}, {"quantity": "energy for the atom to leave with its ligands", "definition": "[the surface with 2 THF on its Sn atom] → [the surface without its Sn atom and 4 F] + SnF₄(THF)₂", "eV": {"r²SCAN+rVV10": 4.2, "HSE06-D3(BJ)": 3.52, "rev-vdW-DF2": 3.15, "RPBE": 0.37, "ωB97M-V": 4.07}, "agreement": "The 4 methods with dispersion agree on the sign, and span 1.05 eV, or 25% of r²SCAN+rVV10's value. RPBE, without dispersion, has the same sign as r²SCAN+rVV10."}, {"quantity": "energy for the atom to leave as its plain halide", "definition": "[the starting surface] → [the surface without its Sn atom and 4 F] + SnF₄", "eV": {"r²SCAN+rVV10": 4.56, "HSE06-D3(BJ)": 4.04, "rev-vdW-DF2": 3.28, "RPBE": 1.47, "ωB97M-V": 4.3}, "agreement": "The 4 methods with dispersion agree on the sign, and span 1.28 eV, or 28% of r²SCAN+rVV10's value. RPBE, without dispersion, has the same sign as r²SCAN+rVV10."}, {"quantity": "energy of the whole removal from this site", "definition": "[the starting surface] + 2 THF → [the surface without its Sn atom and 4 F] + SnF₄(THF)₂", "eV": {"r²SCAN+rVV10": 2.3, "HSE06-D3(BJ)": 2.19, "rev-vdW-DF2": 1.44, "RPBE": 0.7, "ωB97M-V": 2.15}, "agreement": "The 4 methods with dispersion agree on the sign, and span 0.86 eV, or 37% of r²SCAN+rVV10's value. RPBE, without dispersion, has the same sign as r²SCAN+rVV10."}, {"quantity": "energy of the whole removal from the bulk crystal", "definition": "[one Sn atom's share of the bulk crystal] + 2 THF → SnF₄(THF)₂", "eV": {"r²SCAN+rVV10": -0.14, "HSE06-D3(BJ)": -0.11, "rev-vdW-DF2": -0.37, "RPBE": -0.48, "ωB97M-V": -0.18}, "agreement": "The 4 methods with dispersion agree on the sign, and span 0.26 eV, or 186% of r²SCAN+rVV10's value. RPBE, without dispersion, has the same sign as r²SCAN+rVV10."}], "notes": ["In the search for the surface with 2 THF on its Sn atom, the learned potential met a form 0.55 eV below its own lowest, in which a ligand was no longer bonded to the reacting atom, and which DFT didn't calculate. That form was passed over, so the state may be metastable."], "states": {"about": "All of these are r²SCAN+rVV10's, unless a key names another method. An atom's number is its place in the cell, and a bonded neighbour is any atom within about 1.3 times the sum of the covalent radii. A slab's gap and edges are those of the whole thin slab at its k-points, surface states and underside included, so they aren't the material's own. Where a molecule has no bound empty level, its LUMO is a state of its box. The dipole is the whole cell's, and is positive where its positive end is on top. Numbers differ from state to state. Positions are those of the reacting atom, its ligands and their bonded neighbours, or of the atoms around a vacancy, with the vacuum along +z.", "each": [{"state": "the starting surface", "formula": "Sn₃₀F₁₂₀", "bonded_neighbours_Å": {"Sn13": "F79 1.87, F80 1.89, F78 2.03, F83 2.03, F117 2.03, F92 2.03"}, "bonds_that_tie_it_to_the_surface_Å": {"Sn13": [2.03, 2.03, 2.03, 2.03]}, "bader_charges_e": {"Sn13": 2.87}, "gap_eV": {"r²SCAN+rVV10": 4.47, "HSE06-D3(BJ)": 5.94}, "band_edges_from_the_vacuum_eV": {"r²SCAN+rVV10": {"highest_filled": -11.32, "lowest_empty": -6.85}, "HSE06-D3(BJ)": {"highest_filled": -12.55, "lowest_empty": -6.61}}, "dipole_e_Å": 0.0, "positions_Å": "Sn13 6.42 0.00 15.54; F78 7.06 1.93 15.56; F79 6.42 0.00 17.41; F80 6.42 0.00 13.65; F83 8.35 -0.64 15.56; F92 5.78 -1.93 15.56; F117 4.49 0.64 15.56"}, {"state": "the surface with 1 THF on its Sn atom", "formula": "Sn₃₀C₄H₈OF₁₂₀", "other_starts_relaxed_by_dft_lie_higher_by_eV": [0.0, 0.03, 0.03], "bonded_neighbours_Å": {"Sn13": "F80 1.89, F79 2.07, F83 2.09, F78 2.09, F92 2.10, F117 2.15, O151 2.04"}, "bonds_that_tie_it_to_the_surface_Å": {"Sn13": [2.07, 2.09, 2.09, 2.1, 2.15]}, "ligands'_bonds_to_metal_atoms_Å": ["THF: O151–Sn13 2.04"], "rise_from_its_starting_place_Å": 0.09, "bader_charges_e": {"Sn13": 2.84, "O151": -1.09, "sum over the ligands": 0.21}, "gap_eV": {"r²SCAN+rVV10": 3.29, "HSE06-D3(BJ)": 4.46}, "dipole_e_Å": 1.33}, {"state": "the surface with 2 THF on its Sn atom", "formula": "Sn₃₀C₈H₁₆O₂F₁₂₀", "other_starts_relaxed_by_dft_lie_higher_by_eV": [0.07, 0.42, 1.37, 1.41, 1.42], "bonded_neighbours_Å": {"Sn13": "F80 1.90, F79 2.07, F83 2.13, F117 2.13, F92 2.23, F78 2.25, O151 2.18, O164 2.22"}, "bonds_that_tie_it_to_the_surface_Å": {"Sn13": [2.07, 2.13, 2.13, 2.23, 2.25]}, "ligands'_bonds_to_metal_atoms_Å": ["THF: O151–Sn13 2.18", "THF: O164–Sn13 2.22"], "rise_from_its_starting_place_Å": 0.55, "bader_charges_e": {"Sn13": 2.81, "O151": -1.1, "O164": -1.1, "sum over the ligands": 0.31}, "gap_eV": {"r²SCAN+rVV10": 2.66, "HSE06-D3(BJ)": 3.84}, "band_edges_from_the_vacuum_eV": {"r²SCAN+rVV10": {"highest_filled": -7.43, "lowest_empty": -4.77}, "HSE06-D3(BJ)": {"highest_filled": -8.36, "lowest_empty": -4.52}}, "dipole_e_Å": 1.93, "positions_Å": "Sn13 6.15 0.04 16.09; F78 7.39 1.85 15.58; F79 4.15 -0.47 16.23; F80 6.15 0.08 14.19; F83 8.18 -0.59 15.95; F92 5.96 -2.09 15.46; F117 4.85 1.72 15.97; O151 6.54 1.20 17.89; C152 5.65 2.18 18.57; C153 6.23 2.23 19.96; C154 7.74 2.13 19.72; C155 7.86 1.17 18.54; H156 5.72 3.13 18.04; H157 4.64 1.79 18.50; H158 5.95 3.16 20.46; H159 5.87 1.39 20.56; H160 8.15 3.10 19.45; H161 8.27 1.75 20.59; H162 8.60 1.47 17.81; H163 8.03 0.14 18.85; O164 6.22 -1.32 17.84; C165 5.11 -1.36 18.81; C166 5.52 -2.40 19.84; C167 7.04 -2.45 19.72; C168 7.26 -2.28 18.23; H169 5.02 -0.36 19.23; H170 4.20 -1.62 18.28; H171 5.08 -3.36 19.59; H172 5.19 -2.11 20.84; H173 7.46 -3.40 20.07; H174 7.51 -1.64 20.27; H175 8.22 -1.85 17.98; H176 7.10 -3.21 17.69"}, {"state": "THF", "formula": "C₄H₈O", "bader_charges_e": {"O1": -1.09}}, {"state": "the surface without its Sn atom and 4 F", "formula": "Sn₂₉F₁₁₆", "other_starts_relaxed_by_dft_lie_higher_by_eV": [0.0, 0.07, 0.16], "bonded_neighbours_Å": {"F82": "Sn4 1.90", "F78": "Sn21 1.90", "F77": "Sn10 1.86", "F79": "Sn20 1.90", "Sn21": "F113 1.88, F78 1.90, F114 1.92, F123 2.08, F112 2.10, F143 2.13", "Sn15": "F92 1.86, F93 1.88, F102 2.00, F124 2.01, F91 2.04", "Sn10": "F77 1.86, F70 1.88, F67 2.00, F68 2.01, F69 2.04", "Sn20": "F105 1.89, F79 1.90, F111 2.02, F75 2.03, F99 2.04, F110 2.04"}, "gap_eV": {"r²SCAN+rVV10": 3.42, "HSE06-D3(BJ)": 4.88}, "dipole_e_Å": 0.05, "positions_Å": "Sn10 7.72 16.62 15.20; Sn15 5.11 9.08 15.18; Sn20 5.14 15.41 11.73; Sn21 2.71 14.12 15.61; F77 7.22 15.30 16.40; F78 4.50 13.52 15.63; F79 5.30 15.49 13.62; F82 8.34 12.18 15.63"}, {"state": "SnF₄(THF)₂", "formula": "SnC₈H₁₆O₂F₄", "other_starts_relaxed_by_dft_lie_higher_by_eV": [0.07], "bonded_neighbours_Å": {"Sn1": "F4 1.92, F5 1.92, F3 1.93, F2 1.93, O19 2.22, O6 2.22"}, "bader_charges_e": {"Sn1": 2.76, "F2": -0.74, "F3": -0.74, "F4": -0.74, "F5": -0.74, "O6": -1.1, "O19": -1.1}, "homo_lumo_gap_eV": {"r²SCAN+rVV10": 6.1, "HSE06-D3(BJ)": 7.27}, "positions_Å": "Sn1 10.77 8.09 9.18; F2 12.04 9.54 9.07; F3 9.28 6.98 9.72; F4 10.35 8.06 7.31; F5 12.10 6.70 9.38; O6 10.89 8.38 11.39; C7 11.85 9.33 11.94; C8 13.12 8.52 12.07; C9 12.62 7.11 12.45; C10 11.11 7.15 12.15; H11 11.90 10.17 11.25; H12 11.45 9.65 12.91; H13 13.63 8.50 11.11; H14 13.80 8.94 12.82; H15 12.79 6.88 13.50; H16 13.11 6.35 11.84; H17 10.51 7.24 13.05; H18 10.75 6.33 11.54; O19 9.36 9.80 9.38; C20 9.35 10.70 8.23; C21 8.15 10.29 7.38; C22 7.35 9.32 8.29; C23 7.96 9.54 9.66; H24 10.32 10.61 7.74; H25 9.25 11.71 8.64; H26 7.56 11.16 7.11; H27 8.47 9.78 6.48; H28 6.28 9.52 8.28; H29 7.52 8.29 7.99; H30 7.57 10.44 10.15; H31 7.91 8.69 10.33"}, {"state": "SnF₄", "formula": "SnF₄", "bonded_neighbours_Å": {"Sn1": "F5 1.88, F4 1.88, F2 1.88, F3 1.88"}, "bader_charges_e": {"Sn1": 2.72, "F5": -0.68}}]}, "run_times": ["r²SCAN+rVV10 relaxation in our DFT code, with the learned potential PET-MAD choosing the steps, 20 runs (145 to 176 atoms): 55 to 700 s each on 16 vCPUs (AMD EPYC, AMD EPYC 9755, Intel Xeon).", "r²SCAN+rVV10 single point in our DFT code, with a search for lower electronic states, 20 runs (145 to 176 atoms): 74 to 208 s each on 16 vCPUs (AMD EPYC, AMD EPYC 9755, Intel Xeon, Intel Xeon 6975P-C).", "search for low forms with the learned potential PET-MAD and D3(BJ), 7 runs (145 to 176 atoms): 1,946 to 9,920 s each on 16 vCPUs (AMD EPYC, Intel Xeon).", "search for low forms with the learned potential PET-MAD and D3(BJ) (150 atoms): 3,029 s on 32 vCPUs (AMD EPYC).", "rev-vdW-DF2 single point in our DFT code, with a search for lower electronic states, 5 runs (145 to 176 atoms): 54 to 130 s each on 16 vCPUs (AMD EPYC, Intel Xeon 6975P-C).", "RPBE single point in our DFT code, with a search for lower electronic states, 5 runs (145 to 176 atoms): 41 to 135 s each on 16 vCPUs (AMD EPYC, AMD EPYC 9755).", "HSE06-D3(BJ) single point in our DFT code, with a search for lower electronic states, 2 runs (145 to 150 atoms): 19 to 20 s each on one H200.", "ωB97M-V single point in our DFT code, with a search for lower electronic states, 2 runs (145 to 150 atoms): 34 to 40 s each on one H200.", "HSE06-D3(BJ) single point in our DFT code, with a search for lower electronic states, 2 runs (163 to 176 atoms): 24 to 25 s each on one H100.", "ωB97M-V single point in our DFT code, with a search for lower electronic states, 2 runs (163 to 176 atoms): 45 to 50 s each on one H100.", "search for a molecule's low forms with the learned potential OrbMol-v2, 3 runs (5 to 31 atoms): 13 to 180 s each on 8 vCPUs (AMD EPYC).", "r²SCAN+rVV10 relaxation of a molecule in our DFT code, with the learned potential OrbMol-v2 choosing the steps, 4 runs (5 to 31 atoms): 15 to 78 s each on 16 vCPUs (AMD EPYC, Intel Xeon).", "r²SCAN+rVV10 single point of a molecule in our DFT code, with a search for lower electronic states, 2 runs (5 to 13 atoms): 35 to 41 s each on 8 vCPUs (AMD EPYC).", "rev-vdW-DF2 single point of a molecule in our DFT code, with a search for lower electronic states, 2 runs (5 to 13 atoms): 20 to 26 s each on 8 vCPUs (AMD EPYC).", "RPBE single point of a molecule in our DFT code, with a search for lower electronic states, 2 runs (5 to 13 atoms): 10 to 13 s each on 8 vCPUs (AMD EPYC).", "HSE06-D3(BJ) single point of a molecule in our DFT code, with a search for lower electronic states (13 atoms): 38 s on 8 vCPUs (AMD EPYC).", "a run of our DFT code that needed more memory (13 atoms): 41 s on 8 vCPUs (AMD EPYC).", "ωB97M-V single point of a molecule in our DFT code, with a search for lower electronic states, 2 runs (5 to 13 atoms): 13 to 18 s each on one H200.", "r²SCAN+rVV10 single point of a molecule in our DFT code, with a search for lower electronic states, 2 runs (31 atoms): 77 to 86 s each on 16 vCPUs (Intel Xeon).", "rev-vdW-DF2 single point of a molecule in our DFT code, with a search for lower electronic states (31 atoms): 89 s on 16 vCPUs (Intel Xeon).", "RPBE single point of a molecule in our DFT code, with a search for lower electronic states (31 atoms): 41 s on 16 vCPUs (Intel Xeon Platinum 8488C).", "HSE06-D3(BJ) single point of a molecule in our DFT code, with a search for lower electronic states (31 atoms): 18 s on one H100.", "ωB97M-V single point of a molecule in our DFT code, with a search for lower electronic states (31 atoms): 43 s on one H100.", "HSE06-D3(BJ) single point of a molecule in our DFT code, with a search for lower electronic states (5 atoms): 10 s on one H200.", "HSE06-D3(BJ) single point in our DFT code, with a search for lower electronic states (145 atoms): 587 s on 16 vCPUs (Intel Xeon 6975P-C).", "ωB97M-V single point in our DFT code, with a search for lower electronic states (145 atoms): 1,337 s on 16 vCPUs (AMD EPYC).", "r²SCAN+rVV10 single point of the bulk crystal in our DFT code, with a search for lower electronic states (5 atoms): 7 s on 16 vCPUs (AMD EPYC).", "rev-vdW-DF2 single point of the bulk crystal in our DFT code, with a search for lower electronic states (5 atoms): 5 s on 16 vCPUs (AMD EPYC).", "RPBE single point of the bulk crystal in our DFT code, with a search for lower electronic states (5 atoms): 6 s on 16 vCPUs (AMD EPYC).", "HSE06-D3(BJ) single point of the bulk crystal in our DFT code, with a search for lower electronic states (5 atoms): 16 s on one H200.", "ωB97M-V single point of the bulk crystal in our DFT code, with a search for lower electronic states (5 atoms): 18 s on one H100."]}